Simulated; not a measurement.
{"step": "CO2* → CO* + O*", "covered_by": "O*, 9 in the cell, or 7.3 a nm²", "face": "tetragonal MoSi₂(112)", "about": "Part of a network of reactions for the thermal atomic layer deposition of MoSi2 on itself. The slab was cut from the crystal at rev-vdW-DF2's lattice (a = 3.215, c = 7.867 Å), and is 8.3 Å thick, with its lowest 57% of atoms held and Si outermost. In rev-vdW-DF2 it had the lowest surface energy of 19 endings of 9 low-index faces that aren't polar, each in its smallest cell, at chemical potentials midway between those of the film's equilibria with its two neighbouring solids. In rev-vdW-DF2's tests of this slab with Cl, CO and an adatom, a finer k-mesh than the energies' moved an energy of adsorption by up to 0.02 eV (1.8%), a wider cell (where the site was the same) by 0.03 eV (2.3%), and more held layers by 0.09 eV (7.4%), where the percentages are of those energies' mean size. Its outer atoms shift off their symmetric places, in patterns that lie within 0.02 eV a cell of one another. The film is taken to be this form of the crystal, though it may grow in another, or be amorphous.", "method": "Plane-wave PAW DFT in our DFT code. rev-vdW-DF2 made the structures and vibrations, from starts that learned potentials proposed, and r²SCAN+rVV10, optB88-vdW and RPBE are single points on those structures. optB88-vdW is close kin to rev-vdW-DF2, so their agreement shows little. RPBE has no dispersion, so it binds large fragments too weakly, to the slab and to each other. A star marks what is adsorbed. Energies are electronic, with no zero-point energy unless they say so. PET-MAD ran with D3 dispersion. The slab is Mo24Si60, with its lowest 48 atoms held, in a cell of 1.24 nm² by 25 Å, with a dipole correction. Its k-mesh is 2×2 shifted for structures and 3×3 for energies, which are extrapolated from a Gaussian smearing of 0.2 eV. Each energy had a search for lower electronic states. rev-vdW-DF2's also tested for a magnet, and the other methods have spin only where it found one. In a bond or a structure the slab's atoms are marked (s) and the layer's (l), and z is from the slab's highest atom under the layer alone. Atoms count as bonded within 1.22 times the sum of their covalent radii plus 0.1 Å, and hollows of different stacking aren't told apart. Wavenumbers are with the slab held still, so by the reduced mass the stretch of a bond to one of its atoms is too low, by up to about half where that atom is much the lighter. The layer is held still too, so the stretch of a heavy atom's bond to one of its light atoms can be several times too low. The layer's copies are spectators, and whatever the equation names is added to them. Every structure has that same count, which stay whole on the slab but are arranged anew, and its energy is taken against the layer alone, as its own search arranged it, which needn't be the lowest way. What is added can squeeze the spectators into the rest of a small cell, which can cost more than on a wide face at this coverage. Only a metal atom that is added, bare or in a complex, may bond to spectators, and not if one of its ligands is their like. Any other bond to one counts as another species, and so as another step. Whether such a layer would form, or last at a process's temperature, isn't tested here. Each reactant and product is at its lowest found, in a cell of its own with the whole layer.", "the_layer_alone_in_rev-vdW-DF2": {"copies_by_their_bonds": {"O to 1 Mo and 2 Si": 5, "O to 2 Si": 4}, "it_rebuilds_the_face": "It moves atoms of the slab by up to about 1.4 Å."}, "search": "The learned potential PET-MAD began 18 scans and 40 guesses with the bonds half made, tried tops in 64 further arrangements of the spectators, and refined the lowest. DFT tried 1 of its lowest paths, and a lower one may exist. Moves between sites, of the spectators too, are taken to be faster than the step.", "known_errors": ["Against 15 barriers of small molecules on Ru, Rh, Ir and NiAl, derived from measurements (three are those of functionals that match molecular beams, one of them RPBE), the mean absolute error was 0.41 eV (46% of the mean size) in rev-vdW-DF2, 0.50 (55%) in r²SCAN+rVV10, 0.35 (39%) in optB88-vdW and 0.16 (18%) in RPBE. On average rev-vdW-DF2 put the 7 from the gas 0.56 eV (77%) too low, the 5 splittings on the surface 0.29 eV (31%) too low and the 3 recombinations 0.28 eV (22%) too high. In rev-vdW-DF2, 29 differences between them of over 0.2 eV (0.87 on average) were 58% off, and 86% had the right sign. So rev-vdW-DF2 missed our pass mark (0.2 eV and 25%, with differences under 50% off and 85% right in sign). RPBE met it. Trends between faces are barely tested. No measured case had a halogen, a precursor or a large ligand, or was on Mo or a silicide.", "That check is of clean faces. Among spectators only two values were checked, water's binding among O on Ru and CO's barrier to burning among O on Rh (with 0.44 of a layer, against the measured 0.5), and the mean absolute error was 0.18 eV (20% of the mean size) in rev-vdW-DF2, 0.33 (37%) in r²SCAN+rVV10, 0.18 (21%) in optB88-vdW and 0.27 (30%) in RPBE. These are too few for a pass.", "A lower arrangement may exist. A fragment that is no step's reactant has seldom had such a start.", "Of 161 random states and tops on covered faces, a search twice as long from another seed found one lower by over 0.1 eV for 29 (18%), by 1.12 eV at most, and only a higher one for 25. It found one for 1 of the 2 that had none.", "In 14 random cases with no spin in the narrower cells, VASP's r²SCAN+rVV10 gave the saddles' heights over their two ends within 0.008 eV of this program's on average (1.0% of their mean size), and 0.04 eV at worst."], "outcome": "On the lowest proposed path DFT couldn't converge this step's saddle, so the barrier is only an estimate, which may be too high or too low. The top is no stationary point: DFT relaxed it with its reacting coordinates held where PET-MAD's path was highest, and with springs on any other bond within the adsorbate that was about to part. ", "top_above_the_free_molecule_eV": {"clean": {"rev-vdW-DF2": -0.15, "r²SCAN+rVV10": -0.22, "optB88-vdW": -0.24, "RPBE": 0.49}}, "top_above_the_products_eV": {"clean": {"rev-vdW-DF2": 0.73, "r²SCAN+rVV10": 0.64, "optB88-vdW": 0.75, "RPBE": 0.57}}, "in_rev-vdW-DF2": {"apart": {"CO*": "C to 1 Mo and 1 Si", "O*": "O to 2 Si"}, "at_the_top": {"bonds_to_the_slab_Å": {"O1–Si(s)": [1.69], "O1–Mo(s)": [2.31], "C2–Si(s)": [1.89, 2.04], "O3–Si(s)": [1.77]}, "own_bonds_Å": {"C2–O3": 1.34}, "bader_charge_e": -2.79, "bader_charges_e": {"O1": -1.24, "C2": -0.24, "O3": -1.3}, "work_function_eV": {"the_layer_alone": 5.02, "with_it": 5.54}, "wavenumbers_cm-1": "201i 265 310 353 386 529 592 656 1088", "to_the_nearest_spectators_Å": ["O3–O(l) 2.69", "O1–O(l) 2.73", "O3–O(l) 3.04"]}}, "notes": ["The path wasn't joined to it, so no energy or rate is taken from that state."], "notes_on_the_results": {"doubts": ["CO*, with the layer, moves an atom of the slab by about 1.58 Å, so it doesn't simply lie on the face as that was cut.", "O*, with the layer, moves an atom of the slab by about 1.57 Å, so it doesn't simply lie on the face as that was cut.", "The top, with the layer, moves an atom of the slab by about 1.95 Å, so it doesn't simply lie on the face as that was cut."]}, "run_times": ["a search for a fragment's layers with the learned potential PET-MAD (105 atoms): 2,355 s on 16 vCPUs (AMD EPYC).", "anneals by molecular dynamics, and relaxations with a learned potential, and not DFT (93 atoms): 99 s on one shared H100.", "relaxations with a learned potential, and not DFT (93 atoms): 1 s on one shared H100.", "rev-vdW-DF2 relaxation of a slab in our DFT code, 5 runs (93 atoms): 51 to 71 s each on 16 vCPUs (AMD EPYC).", "rev-vdW-DF2 single point on a slab in our DFT code, with a search for lower electronic states, 3 runs (93 to 96 atoms): 22 to 491 s each on 16 vCPUs (AMD EPYC, Intel Xeon).", "a search for a fragment's poses with the learned potential PET-MAD (87 atoms): 587 s on 16 vCPUs (AMD EPYC).", "a search for a step's saddles with the learned potential PET-MAD, 2 runs (87 to 96 atoms): 1,550 to 1,658 s each on 16 vCPUs (AMD EPYC).", "a search for a fragment's poses among spectators with the learned potential PET-MAD (96 atoms): 584 s on 16 vCPUs (AMD EPYC).", "rev-vdW-DF2 search for a saddle and its ends in our DFT code, with the learned potential PET-MAD choosing the steps (96 atoms): 443 s on 16 vCPUs (AMD EPYC).", "r²SCAN+rVV10 single point on a slab in our DFT code, with a search for lower electronic states, 2 runs (93 to 96 atoms): 140 to 218 s each on 16 vCPUs (AMD EPYC, Intel Xeon).", "optB88-vdW single point on a slab in our DFT code, with a search for lower electronic states, 2 runs (93 to 96 atoms): 36 to 189 s each on 16 vCPUs (AMD EPYC, Intel Xeon).", "RPBE single point on a slab in our DFT code, with a search for lower electronic states, 2 runs (93 to 96 atoms): 26 to 29 s each on 16 vCPUs (AMD EPYC).", "rev-vdW-DF2 force constants of an adsorbate by finite differences in our DFT code (96 atoms): 291 s on 16 vCPUs (AMD EPYC)."]}